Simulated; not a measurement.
{"formula": "Tl2USnSe4", "space_group": "P2/m", "property": "magnetic ground state among collinear orders", "method": {"name": "r²SCAN+rVV10", "program": "dft", "known_error": "On compounds of Ce, Yb and the actinides in our tests, it told rightly whether a magnet has a net moment or is an antiferromagnet in 29 of 41, and gave moments to 30 of 43 that have no magnetic order. Its competing phases and elements may have used any of our builds. Put on one zero, their energies agreed within 0.13 meV per atom in nine of ten, but about one magnetic run in fifty ended in another state."}, "notes": ["The moments are spins alone, and a site's is that within a sphere whose radius is about 0.4 of its atom's shortest bond.", "A label such as Se1 counts that element's sites, in the structure's order.", "A partly filled 5f shell has several states in r²SCAN, and a calculation can end in one that is up to 0.1 eV per atom above the lowest, with another gap and another ranking of the magnetic orders.", "The moments on uranium are the spins alone, without the orbital moment, which opposes the spin and is usually as large or larger. The real moments on uranium, and their order, may be quite different, or they may vanish.", "r²SCAN puts the filled 5f levels of uranium too high and the empty ones too low, so the real gap may be much wider than r²SCAN's. The ground state leaves out spin–orbit coupling, which may narrow or close its gap."], "caution": "Some of these results are doubtful; see the notes after them.", "values": {"magnetic_order": "ferromagnetic", "kind_of_order_is_decided_in_this_method": false, "net_moment_μB_per_formula_unit": 2.0, "magnetisation_T": 0.099, "site_moments_μB": {"U": 2.02, "Se1": -0.04, "Se2": -0.06}, "list_of_orders": [{"order": "spins opposed in all of the U–U pairs at 4.25 Å, all at 7.42 Å and all at 7.87 Å", "energy_meV_per_magnetic_atom": -27}, {"order": "spins opposed in all of the U–U pairs at 4.25 Å, none at 7.42 Å and none at 7.87 Å", "energy_meV_per_magnetic_atom": -27}, {"order": "spins opposed in all of the U–U pairs at 4.25 Å, all at 7.42 Å and none at 7.87 Å", "energy_meV_per_magnetic_atom": -18.4}, {"order": "spins opposed in all of the U–U pairs at 4.25 Å, none at 7.42 Å and all at 7.87 Å", "energy_meV_per_magnetic_atom": -18.2}, {"order": "parallel spins", "energy_meV_per_magnetic_atom": 0}]}, "structure": {"cell": {"a": 7.418, "b": 4.252, "c": 7.866, "beta": 107.58}, "sites": [["Tl", "1a", 0, 0, 0], ["Tl", "1e", 0.5, 0.5, 0], ["U", "1f", 0, 0.5, 0.5], ["Sn", "1g", 0.5, 0, 0.5], ["Se", "2m", 0.2255, 0, 0.7075], ["Se", "2n", 0.2455, 0.5, 0.2911]], "relaxed_in": "r²SCAN+rVV10", "starting_structure": "a calculated one from the Alexandria database"}, "ground_state": {"method": "r²SCAN+rVV10", "program": "dft", "energy_above_hull_meV_per_atom": 8}, "notes_on_the_results": {"notes": ["By their coarse meshes of k-points, the list's energies can be several meV off.", "The magnetic order is undecided, since the states that were compared may fill their orbitals differently. The values are for the one that ends lowest.", "This is the lowest state found from nine collinear starts. The list's distances and energies, per U, are from rougher runs with fewer k-points, on the structure relaxed from parallel spins. With the two compared states relaxed and with the full k-points, the best other state lies 8.5 meV per U higher. The list leaves out further states, from −0.3 up.", "The rougher runs and the final ones disagree by far more than their k-points explain, so they probably reached different fillings of the orbitals. So the differences from parallel spins in the list aren't couplings of the spins, and the order is in doubt.", "Its bands and formation energy have no values with spin–orbit coupling, since the further runs for that didn't find the crystal's gap again, even without the coupling.", "The sizes of their spin moments in μB with the coupling, and in brackets without it, are: U 1.89 (2.04), net 1.90 (2.00) per formula unit."]}}